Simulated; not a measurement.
{"formula": "AgBiPtS3", "space_group": "P2_12_12_1", "property": "relaxed structure and formation energy", "method": {"name": "r²SCAN", "program": "dft", "known_error": "On compounds other than oxides and halides in our tests, it missed measured formation enthalpies by 0.06 eV per atom and volumes by 1.6% on average. Its competing phases and elements may have used any of our builds. Put on one zero, their energies agreed within 0.13 meV per atom in nine of ten, but about one magnetic run in fifty ended in another state."}, "notes": ["The values with spin–orbit coupling rest on a further run, with no atom moved. All the others leave it out. In our tests on four compounds of Pb, formation energies lay 0.12 eV per atom below measured enthalpies on average without the coupling, and 0.03 below with it.", "The hull is built from a list of measured and predicted phases of these elements, in the same method. Most of those were relaxed by a learned potential and then loosely by DFT, which in a few left the potential's cell as it was.", "In our tests the cohesive energies of 22 transition metals missed by 0.4 eV per atom on average, and a compound carries its elements' errors in proportion.", "Without spin–orbit coupling, which lowers free atoms of Tl, Pb, Bi and Po, the cohesive energy is too high.", "A label such as S1 counts that element's sites, in the structure's order.", "Our list of phases has no other structure of this formula, so none was compared.", "r²SCAN puts Cu's and Ag's filled d levels too high, so such a compound's gap is typically 0.6 to 1.1 eV too narrow, and can close.", "With spin–orbit coupling a gap in r²SCAN is usually too narrow, so it needn't be nearer the real one than the gap without."], "caution": "Some of these results are doubtful; see the notes after them.", "structure": {"cell": {"a": 4.796, "b": 8.052, "c": 13.627}, "sites": [["Ag", "4a", 0.0392, 0.1691, 0.4453], ["Bi", "4a", 0.0677, 0.1635, 0.1279], ["Pt", "4a", 0.0124, 0.5986, 0.7445], ["S", "4a", 0.1961, 0.1076, 0.9127], ["S", "4a", 0.2306, 0.3437, 0.7115], ["S", "4a", 0.1995, 0.5758, 0.9005]], "relaxed_in": "r²SCAN", "before_relaxation": {"source": "a calculated one from the Open Quantum Materials Database", "space_group": "P2_12_12_1", "cell": {"a": 4.988, "b": 8.087, "c": 13.499}, "sites": [["Ag", "4a", 0.0369, 0.1064, 0.4458], ["Bi", "4a", 0.0643, 0.1274, 0.1319], ["Pt", "4a", 0.0145, 0.6342, 0.746], ["S", "4a", 0.1957, 0.1484, 0.9109], ["S", "4a", 0.2231, 0.3796, 0.7104], ["S", "4a", 0.2307, 0.6256, 0.8992]]}}, "values": {"formation_energy_eV_per_atom": -0.383, "energy_above_hull_meV_per_atom": 12, "cohesive_energy_eV_per_atom": 3.67, "band_gap_eV": 0.92, "gap_is_direct": false, "least_direct_gap_eV": 0.95, "density_g_per_cm3": 7.68, "volume_Å3_per_atom": 21.93, "magnetic_order": "none", "formation_energy_with_spin_orbit_eV_per_atom": -0.333, "band_gap_with_spin_orbit_eV": 0.68, "least_direct_gap_with_spin_orbit_eV": 0.68, "dimensions_of_bonding": 3, "is_polar": false, "nearest_neighbours_Å": {"Pt–S": 2.31, "Ag–S": 2.48, "Bi–S": 2.62}, "neighbours": {"Ag": "4 S (1 at 2.48, 1 at 2.51 and 2 at 2.60 Å) and 2 Ag at 3.11 Å [AgS₄, with angles of 96, 97, 115 and 133°]", "Bi": "4 S at 2.62 to 3.03 Å and 1 Pt at 3.20 Å [BiS₄, all to one side, with angles of 73 to 154°; 2 more S at 3.58 to 3.61 Å]", "Pt": "4 S (1 at 2.31, 1 at 2.35 and 2 at 2.37 Å) and 1 Bi at 3.20 Å [PtS₄ square, angles 86 to 92°]", "S1": "1 Pt at 2.37 Å, 1 Ag at 2.60 Å and 2 Bi at 2.62 and 3.03 Å", "S2": "2 Pt at 2.35 and 2.37 Å, 1 Ag at 2.60 Å and 1 Bi at 2.72 Å", "S3": "1 Pt at 2.31 Å, 2 Ag at 2.48 and 2.51 Å and 1 Bi at 2.64 Å"}, "shortest_distances_of_other_pairs_Å": {"Ag–Pt": 3.95}, "lowest_mixture_of_other_formulas": [{"formula": "AgBiS2", "space_group": "P3_121", "share_of_atoms": 0.667, "formation_energy_eV_per_atom": -0.32, "structure_is_from": "our own calculations"}, {"formula": "PtS", "space_group": "P4_2/mmc", "share_of_atoms": 0.333, "formation_energy_eV_per_atom": -0.546, "structure_is_from": "the Materials Project"}], "energy_above_that_mixture_meV_per_atom": 12}, "notes_on_the_results": {"notes": ["DFT reaches this structure both by itself and after a learned potential has taken the relaxation's first steps. No distortion of lower symmetry was looked for, except any that an order of spins or orbitals brings, so the crystal may be unstable against one.", "The crystal's relaxation moved far from the starting structure.", "Through its 4 S, Ag shares corners with 2 Ag (Ag–S–Ag 77°), 5 Bi and 5 Pt. Through its 4 S, Bi shares edges with 2 Pt, and corners with 5 Ag, 2 Bi (Bi–S–Bi 104°) and 1 Pt. Through its 4 S, Pt shares edges with 2 Bi, and corners with 5 Ag, 1 Bi and 2 Pt (Pt–S–Pt 117°).", "The formation energy is relative to fcc Ag, rhombohedral Bi, fcc Pt and orthorhombic S₈.", "No moments survive from a start with parallel spins.", "The band gap is indirect, from a point near k = (0.17, 0, 0) to a point near k = (0.29, 0, 0). At their nearest, the two edges' k-points lie 0.16 Å⁻¹ apart. The least direct gap lies at a point near k = (0.22, 0, 0). Here k is in the reciprocal axes of the conventional cell.", "Spin–orbit coupling changes the gap by at most a third, and on average narrows the direct gaps by under a third of the least one, so the bands are taken not to be inverted by it. Its band edges weren't searched for again with spin–orbit coupling, so its gap with that may be too wide."]}, "run_times": {"relaxation_and_ground_state": ["The learned potential PET-MAD, first guess at the structure, which DFT may not use (24 atoms): 18 s on 4 vCPUs (AMD EPYC).", "r²SCAN single point, 3 runs (24 atoms): from 28 s (30 k-points) to 50 s (24 k-points, spin-polarised) on 4 vCPUs (AMD EPYC), summing to 1.9 min.", "r²SCAN single point, 3 runs (24 atoms): from 16 s (72 k-points) to 22 s (96 k-points) on 16 vCPUs (AMD EPYC), summing to 57 s.", "r²SCAN relaxation, 3 runs (24 atoms): from 15 s (36 k-points, 2 steps) to 42 s (24 k-points, 12 steps) on 16 vCPUs (AMD EPYC), summing to 85 s.", "r²SCAN single point with band energies, 2 runs (24 atoms, 48 k-points): 22 s (bands at 25 k-points) and 44 s (bands at 80 k-points) on 16 vCPUs (AMD EPYC).", "r²SCAN+SOC single point with band energies (24 atoms, 30 k-points, bands at 15 k-points): 53 s on 16 vCPUs (AMD EPYC).", "Together these used 78 vCPU-minutes."]}}